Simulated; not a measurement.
{"formula": "Ra2In2O5", "space_group": "Ima2", "property": "point defect", "of": {"defect": "interstitial Ra"}, "method": {"name": "r²SCAN supercell at one k-point, searched from several starting structures in PBEsol, relaxed in VASP, given its energies by single points in our DFT code, corrected for its size, and set against HSE06's band edges", "program": "VASP 6.6.1 for the supercells' structures, with our DFT code for their energies, our DFT code for the band edges and the permittivity, and pydefect 0.10.1 for the correction", "known_error": "This sort of defect wasn't checked systematically, but donors' levels deeper than 0.1 eV were 0.4 eV from measured ones on average, and anion vacancies' 0.6 eV; formation energies were 0.5 eV off for Schottky and Frenkel pairs, nearly all in halides, and a like calculation of neutral oxygen vacancies was 0.8 eV off. All those tests but the oxygen vacancies' had VASP's energies for the supercells, and not our DFT code's. The cells weren't relaxed again in our DFT code, which would usually change the energies only slightly."}, "notes": ["Charges from +2 to 0 were calculated, in a supercell of 72 atoms whose images lie 9.5 Å apart. There, at one mean-value k-point, away from Γ, VASP relaxed six defect structures with PBEsol, and then, with r²SCAN, the best at each charge that the defect held. A relaxation stops, often at its first step in the second functional, once it is predicted to gain under 4 meV more in the first or 8 meV in the second, and that gain is counted. One that runs out of steps may have up to 50 meV left. The size correction (after Kumagai and Oba) uses a static permittivity of 13.5 to 16.4 by axis.", "Only its likeliest places were calculated, so a lower one may have been missed. Only the nearest neighbours are listed, so longer bonds may be left out.", "The remaining notes are on the crystal's structure and ground state.", "Nearly all the compounds of Ra from which the hull is built are copies of like elements' compounds, so a missing competing phase is likelier than usual.", "The gap of an oxide of Zn, Cd, In or tetravalent Sn in r²SCAN is often half the real one."], "caution": "Some of these results are doubtful; see the notes after them.", "values": {"host_band_gap_eV": 1.89, "stable_charges": [2, 1, 0], "further_charges_may_be_stable": true, "transition_levels": [{"charges": "+2/+1", "above_valence_band_eV": 1.83, "below_conduction_band_eV": 0.06, "kind": "shallow donor"}, {"charges": "+1/0", "above_valence_band_eV": 1.87, "below_conduction_band_eV": 0.01, "kind": "shallow donor"}], "formation_energy_with_fermi_level_at_valence_band_top_eV": {"+2": -0.54, "+1": 1.29, "0": 3.17}, "formation_energy_with_fermi_level_in_mid_gap_eV": 1.35, "growth_for_these_energies": {"favours_the_defect": "most", "chemical_potentials_from_elements_at_0_K_eV": {"Ra": -2.15}, "in_equilibrium_with": ["the phases into which the crystal would decompose, in its place", "solid Ra₃In₄O₉ (structure by analogy)", "solid Ra₃In₂O₆ (structure by analogy)", "solid RaIn₄ (structure by analogy)"]}, "opposite_growth": {"chemical_potentials_from_elements_at_0_K_eV": {"Ra": -4.18}, "in_equilibrium_with": ["the phases into which the crystal would decompose, in its place", "O₂ gas at 1000 K and 1 bar", "solid Ra₃In₄O₉ (structure by analogy)", "solid Ra₃In₂O₆ (structure by analogy)"], "adds_to_formation_energy_eV": 2.03}}, "structure": {"cell": {"a": 16.945, "b": 6.203, "c": 6.092}, "sites": [["Ra", "8c", 0.1112, 0.0101, 0], ["In", "4a", 0, 0, 0.4961], ["In", "4b", 0.25, 0.5599, 0.0163], ["O", "4b", 0.25, 0.6521, 0.3433], ["O", "8c", 0.0064, 0.7459, 0.2497], ["O", "8c", 0.1366, 0.0491, 0.4784]], "relaxed_in": "r²SCAN", "starting_structure": "a guess, made by putting other elements into another crystal's structure, with its cell estimated from like compounds, by learned potentials and a fit to DFT's volumes"}, "ground_state": {"method": "r²SCAN", "program": "our DFT code", "energy_above_hull_meV_per_atom": 10, "magnetic_order": "none"}, "notes_on_the_results": {"notes": ["Aligned by the mean electrostatic potential, HSE06's valence-band top lies 0.56 eV below r²SCAN's, and its conduction-band bottom 0.17 eV above r²SCAN's, whose gap is 1.15 eV with the supercell's settings. These values leave out spin–orbit coupling, which hardly changes the ground state's gap. Unless it is said below, a deep level stays put while those edges move, so its depth changes by that edge's shift.", "The formation energies and levels are from single points in our DFT code with r²SCAN, at the same k-point, on the structures that VASP relaxed: the perfect cell's and the defect's at a charge of +2. The elements' energies are our DFT code's too, as the chemical potentials are. The structures, the spins, the orbitals that decide which states count and the band masses are VASP's. So are r²SCAN's own gap and band edges above.", "The level (+2/+1) is shallow: no deeper state of its electron was found by a search that began in PBEsol, and a hydrogen-like model with a calculated band mass of 0.23 free-electron masses binds it by roughly 0.059 eV. The level (+1/0) is shallow: no deeper state of its electron was found by a search that began in PBEsol, and a hydrogen-like model with a calculated band mass of 0.23 free-electron masses binds it by roughly 0.015 eV.", "At a charge of +2, it has 6 O at 2.70 to 2.84 Å, 2 In at 2.97 to 3.04 Å and 1 Ra at 3.28 Å.", "These energies put the crystal 10 meV per atom above its competing phases of other formulas, which is within the functional's error, so it is taken as level with them, which narrows the chemical potentials' range or fixes them. From its element at 0 K, whatever else that would form, it costs 2.15 eV less.", "No run was made at a negative charge, since the search stops where PBEsol shows no level of the defect's own for more electrons, so such a state isn't ruled out.", "O₂ is taken as no richer than at 1000 K and 1 bar, and all else is at 0 K. With the Fermi level less than 0.27 eV above the valence-band top its energy is below zero, so it would form until it had pushed the Fermi level back."]}, "run_times": {"this_property": ["Our DFT code, r²SCAN single point, 3 runs: from 44 s (18 atoms, 32 k-points) to 3.2 min (72 atoms, 1 k-point) on 4 vCPUs (Intel Xeon), summing to 5.3 min.", "Our DFT code, HSE06 single point with band energies (18 atoms, 32 k-points, bands at 1 k-point): 2.8 min on 32 vCPUs (Intel Xeon).", "Our DFT code, r²SCAN single point with band energies (18 atoms, 64 k-points, bands at 4 k-points): 84 s on 4 vCPUs (Intel Xeon).", "Our DFT code, r²SCAN DFPT Γ-point phonons, permittivity and Born charges with their ground state (18 atoms, 75 k-points, 192-point k-mesh for the field's response in a reduced basis): 44 min on 16 vCPUs (Intel Xeon).", "pydefect, finite-size charge corrections, 8 runs: 2 to 6 s each on 4 vCPUs, summing to 21 s.", "Its runs, timed or not, include those on the perfect crystal, and any on an element, but not those behind its hull of competing phases."]}}